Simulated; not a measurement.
{"formula": "In3AlAs4", "space_group": "P-43m", "property": "a dopant's or impurity's charge states, levels and formation energy", "of": {"defect": "Ni on In's site"}, "series": ["Guests on In's site in In3AlAs4 (P-43m)", "Ni on In's site in different crystals"], "results": {"r²SCAN+rVV10": {"method": {"name": "r²SCAN+rVV10 supercell at one k-point, searched from several starting structures in PBEsol, corrected for its size, and set against HSE06's band edges, with the energies of the states that are stable or nearly so from a larger supercell of 96 atoms at four k-points", "program": "VASP 6.6.1 for the supercells and the alignment of the band edges, and our DFT code for the host's permittivities, gap in HSE06 and competing phases, with our own scripts for the search, the relaxations and the size correction", "known_error": "As it's run here, against 45 measured levels of 3d metals on a site (19 in Si or Ge), this method was 0.21 eV off on average, or 17% of the gap (101% at worst), and mostly too high, where guessing mid-gap is 24% off. Any that it didn't find in the gap (8) count as at its edge. That missed our pass mark, since it often mistook the change from one guest to another. As it's run here, 30 levels of 3d metals were 0.19 eV from measured ones on average, or 22% of their mean depth, and mostly too high. Any that it didn't find in the gap (1) count as at its edge. The tests of the method as it's run here weren't blind: the calculation, and our rules for which values count, were refined after results on those cases had been seen, though nothing was fitted to them. With earlier builds and no larger supercell, a blind test passed our mark on 28 levels of Ti to Cu, nearly all in tetrahedral semiconductors, whose depths were 0.18 eV from measured ones on average (21% of the mean depth), though both in gaps of over 3.5 eV were 0.8 eV too high. Formation energies were checked only for 8 interstitial 3d metals in Si, and were 0.43 eV (16%) from measured ones on average, and mostly too low.", "formation_energies": "They are VASP's, all shifted by under 0.01 eV, which is our DFT code's difference from it on single points at a charge of −1, each with its own elements. That is because VASP's PAW files here are lighter."}, "values": {"host_band_gap_in_HSE06_eV": 1.04, "stable_charges": [0, -1], "transition_levels": [{"charges": "0/-1", "above_valence_band_eV": 0.46, "below_conduction_band_eV": 0.57}], "formation_energy_with_fermi_level_at_valence_band_top_eV": {"+2": 2.18, "+1": 1.77, "0": 1.75, "-1": 2.22, "-2": 3.59}, "formation_energy_with_fermi_level_in_mid_gap_eV": 1.7, "growth_for_these_energies": {"favours_the_defect": "most", "chemical_potentials_from_elements_at_0_K_eV": {"Ni": -0.38, "In": -0.47}, "in_equilibrium_with": ["the phases into which the crystal would decompose, in its place", "solid NiAs₂ from the Materials Project", "solid InAs from the Materials Project", "solid AlAs from the Materials Project", "solid NiAl from the Materials Project"]}, "unpaired_electrons": {"0": 3, "-1": 2}, "capture_of_a_carrier": {"check_of_the_relaxation_energy": {"method": "r²SCAN+rVV10 in VASP, on its own structures, corrected for each cell's size", "in_the_first_supercell_at_one_k_point_eV": 0.19, "in_96_atoms_with_four_k_points_eV": 0.17}, "charge_before": 0, "captures": "electron", "zero_phonon_line_eV": 0.57, "relaxation_energy_eV": 0.19, "mean_phonon_energy_meV": 20, "huang_rhys_factor": 9.4, "classical_barrier_to_nonradiative_capture_eV": 0.19, "emission_peak_if_radiative_eV": 0.38, "emission_width_at_300_K_eV": 0.24}}, "bader_charges": {"method": "Bader's partition of r²SCAN+rVV10's density in our DFT code, on VASP's structures and spins, in units of e. They are usually much smaller than formal charges.", "by_the_cell's_charge": {"0": {"guest": 0.39, "atom_that_it_replaces": 0.84, "nearest_neighbours": [{"element": "As", "count": 4, "mean_charge": -1.01, "in_the_perfect_crystal": -1.15}]}, "−1": {"guest": 0.4, "atom_that_it_replaces": 0.84, "nearest_neighbours": [{"element": "As", "count": 4, "mean_charge": -1.08, "in_the_perfect_crystal": -1.15}]}}}, "second_code": {"method": "Our DFT code repeated the stable states in r²SCAN+rVV10 as single points on VASP's structures and spins, with its own PAW files and its own energies of the elements. It then searched each for a lower electronic state, with the spin free and the atoms held. The structures, the band edges, any change in a larger supercell and any hydrogen-like estimate are taken from the first calculation, so those aren't checked.", "levels_above_valence_band": {"(0/−1)": {"VASP_eV": 0.46, "dft_eV": 0.45, "difference_as_percent_of_the_gap": -1.2}}, "formation_energy_from_the_elements_in_mid_gap": {"VASP_eV": 1.79, "dft_eV": 1.79, "difference_as_percent": 0.0}, "search_by_charge": {"0": "It found no state more than 0.05 eV lower.", "−1": "It found no state more than 0.05 eV lower."}}}, "HSE06": {"method": {"name": "HSE06 supercell at one k-point, with the atoms relaxed from where r²SCAN+rVV10 left them after a search in PBEsol, and corrected for its size, with r²SCAN+rVV10's changes of energy in a larger supercell of 96 atoms at four k-points", "program": "Our DFT code, after the semilocal runs in VASP 6.6.1, with our own scripts for the search, the relaxations and the size correction", "known_error": "As it's run here, against 45 measured levels of 3d metals on a site (19 in Si or Ge), this method was 0.18 eV off on average, or 16% of the gap (101% at worst), where guessing mid-gap is 24% off. Any that it didn't find in the gap (7) count as at its edge. That missed our pass mark, since it often mistook the change from one guest to another. As it's run here, 30 levels of 3d metals were 0.18 eV from measured ones on average, or 21% of their mean depth. Any that it didn't find in the gap (5) count as at its edge. The tests of the method as it's run here weren't blind: the calculation, and our rules for which values count, were refined after results on those cases had been seen, though nothing was fitted to them."}, "values": {"host_band_gap_eV": 1.04, "stable_charges": [0, -1], "transition_levels": [{"charges": "0/-1", "above_valence_band_eV": 0.06, "below_conduction_band_eV": 0.97}]}}, "DD-RSH-CAM": {"method": {"name": "DD-RSH-CAM supercell at one k-point, with the atoms relaxed from where r²SCAN+rVV10 left them after a search in PBEsol, and also from where the other hybrid did, and corrected for its size, with r²SCAN+rVV10's changes of energy in a larger supercell of 96 atoms at four k-points", "program": "Our DFT code, after the semilocal runs in VASP 6.6.1, with our own scripts for the search, the relaxations and the size correction", "known_error": "As it's run here, against 42 measured levels of 3d metals on a site (19 in Si or Ge), this method was 0.23 eV off on average, or 19% of the gap (89% at worst), where guessing mid-gap is 24% off. Any that it didn't find in the gap (7) count as at its edge. That missed our pass mark, since it often mistook the change from one guest to another. It gave no value for 3 more. As it's run here, 27 levels of 3d metals were 0.44 eV from measured ones on average, or 51% of their mean depth. We count that as a miss. Any that it didn't find in the gap (7) count as at its edge. It gave no value for 3 more, which may be the harder ones. The tests of the method as it's run here weren't blind: the calculation, and our rules for which values count, were refined after results on those cases had been seen, though nothing was fitted to them."}, "values": {"host_band_gap_eV": 1.15, "stable_charges": [0, -1], "further_charges_may_be_stable": true, "transition_levels": [{"charges": "0/-1", "above_valence_band_eV": null, "below_conduction_band_eV": null}]}}}, "agreement": "The functionals r²SCAN+rVV10, HSE06 and DD-RSH-CAM agree that this defect can turn negative (an acceptor level), and that it is stable at a charge of 0 and −1. A level counts here however deep it is, and needn't dope the crystal. Further charges may be stable in DD-RSH-CAM. The one level that can be compared is (0/−1): r²SCAN+rVV10 and HSE06 put it 44% and 6% of the way up their gaps, and differ by 38% of the gap. Levels that aren't settled in DD-RSH-CAM are left out of this comparison, and may differ more. These results aren't independent: the hybrids start from r²SCAN+rVV10's structures and spins, or from each other's, and try no other charge, and r²SCAN+rVV10 takes HSE06's band edges.", "formation_energy_from_the_elements_in_mid_gap": {"about": "The guest comes from its element at 0 K, and any atom that it replaces returns to its own, so no compound limits their chemical potentials. The Fermi level is in the middle of HSE06's gap, and each method has its own lowest charge there. The elements have r²SCAN's structures and magnetic orders in each method, but for weak moments and moves worth under 0.05 eV, and any change that r²SCAN found in a larger supercell is added in each. Unless it's noted otherwise, the r²SCAN and rev-vdW-DF2 values are VASP's, shifted by our DFT code's difference from it on single points in r²SCAN. The HSE06 value comes from the same code and supercells as its levels, with no dispersion forces. The rev-vdW-DF2 value comes from single points in VASP on r²SCAN's structures and spins, at each charge within 0.5 eV of the lowest in r²SCAN. HSE06's and rev-vdW-DF2's formation energies haven't been checked against measurements. The charge in mid-gap is −1 in r²SCAN+rVV10, −1 in HSE06, 0 in rev-vdW-DF2. HSE06's value rests on elemental Ni, and a hybrid is poorly suited to a magnetic metal.", "r²SCAN+rVV10": {"program": "VASP, shifted towards our DFT code", "charge": -1, "energy_eV": 1.79}, "HSE06": {"program": "our DFT code", "charge": -1, "energy_eV": 1.12, "by_charge_with_fermi_level_at_valence_band_top_eV": {"0": 1.58, "−1": 1.64}}, "rev-vdW-DF2": {"program": "VASP, shifted towards our DFT code", "charge": 0, "energy_eV": 1.44}, "agreement": {"on_the_sign": "they agree", "spread_eV": 0.67, "spread_as_percent_of_the_mean_size": 46}}, "explaining_quantities": {"about": "These are for the first supercell, and the charges that came out stable, except those whose energy is only an estimate. Each functional relaxes from the last one's structure, and stops once it's predicted to gain under 8 meV more (16 in r²SCAN, after its first step), so distances may be a few hundredths of an Å off its own minimum, or still the last one's. One k-point can split bonds that should be equal, by as much as 6% for a soft centre in a narrow gap, and so a splitting of that size doesn't show a real distortion. A guest's move off its site may be false too. Orbitals are Kohn–Sham ones at the supercell's one k-point, which misses the band edges, and count from that functional's own valence-band top with no correction for the cell's charge, so they aren't transition levels. The nearest atoms needn't all be bonded.", "host_band_edges_on_r²SCAN+rVV10's_structure_with_the_mean_potentials_aligned": {"r²SCAN+rVV10": {"valence_band_top_eV": 0.0, "conduction_band_bottom_eV": 0.74}, "HSE06": {"valence_band_top_eV": -0.17, "conduction_band_bottom_eV": 0.87}}, "host_static_permittivity_in_r²SCAN_principal_values": [13.6, 13.6, 13.6], "r²SCAN+rVV10": {"moments_and_shares": "within VASP's atomic spheres", "nearest_atoms_of_the_replaced_atom_Å": {"As": [2.62, 2.62, 2.62, 2.63]}, "by_charge": {"0": {"nearest_atoms_Å": {"As": [2.36, 2.36, 2.36, 2.37]}, "guest_off_its_site_Å": 0.01, "largest_move_of_a_host_atom_Å": 0.27, "the_cell's_moment_μB": 3, "moment_on_the_guest_μB": 1.29, "highest_filled_orbital": {"eV": -0.23, "percent_on_the_guest": 18}, "lowest_empty_orbital": {"eV": 0.3, "percent_on_the_guest": 58}}, "-1": {"nearest_atoms_Å": {"As": [2.35, 2.36, 2.38, 2.39]}, "guest_off_its_site_Å": 0.15, "largest_move_of_a_host_atom_Å": 0.33, "the_cell's_moment_μB": 2, "moment_on_the_guest_μB": 1.21, "highest_filled_orbital": {"eV": 0.01, "percent_on_the_guest": 45}, "lowest_empty_orbital": {"eV": 0.88, "percent_on_the_guest": 72}}}}, "HSE06": {"moments_and_shares": "Hirshfeld's and Voronoi's, in our DFT code", "nearest_atoms_of_the_replaced_atom_Å": {"As": [2.62, 2.62, 2.62, 2.63]}, "by_charge": {"0": {"nearest_atoms_Å": {"As": [2.39, 2.39, 2.39, 2.39]}, "guest_off_its_site_Å": 0.02, "largest_move_of_a_host_atom_Å": 0.25, "the_cell's_moment_μB": 3, "moment_on_the_guest_μB": 1.53, "highest_filled_orbital": {"eV": -0.39, "percent_on_the_guest": 6}, "lowest_empty_orbital": {"eV": 0.7, "percent_on_the_guest": 41}}, "-1": {"nearest_atoms_Å": {"As": [2.42, 2.42, 2.46, 2.46]}, "guest_off_its_site_Å": 0.15, "largest_move_of_a_host_atom_Å": 0.26, "the_cell's_moment_μB": 2, "moment_on_the_guest_μB": 1.53, "highest_filled_orbital": {"eV": -0.27, "percent_on_the_guest": 7}, "lowest_empty_orbital": {"eV": 1.69, "percent_on_the_guest": 55}}}}, "DD-RSH-CAM": {"moments_and_shares": "Hirshfeld's and Voronoi's, in our DFT code", "nearest_atoms_of_the_replaced_atom_Å": {"As": [2.62, 2.62, 2.62, 2.63]}, "by_charge": {"-1": {"is_settled": false, "nearest_atoms_Å": {"As": [2.48, 2.48, 2.51, 2.51]}, "guest_off_its_site_Å": 0.12, "largest_move_of_a_host_atom_Å": 0.19, "the_cell's_moment_μB": 2, "moment_on_the_guest_μB": 1.86, "highest_filled_orbital": {"eV": -0.34, "percent_on_the_guest": 4}, "lowest_empty_orbital": {"eV": 2.5, "percent_on_the_guest": 6}}}}}, "structure": {"host": {"relaxed_in": "r²SCAN+rVV10", "relaxed_by": "our DFT code", "cell": {"a": 5.973}, "sites": [["In", "3c", 0, 0.5, 0.5], ["Al", "1a", 0, 0, 0], ["As", "4e", 0.2392, 0.2392, 0.2392]], "starting_structure": "an ordered model of a disordered alloy, made by putting other elements into a structure from the Materials Project or the Crystallography Open Database and relaxing it with the learned potential PET-OMat"}, "defect_in_r²SCAN+rVV10": {"supercell_vectors_Å": [[-5.973, -5.973, 5.973], [-5.973, 5.973, 5.973], [-5.973, 0.0, -11.945]], "the_16_nearest_atoms_from_the_guest_by_charge_Å": {"0": [["As", -1.26, 1.4, -1.42], ["As", 1.27, 1.4, 1.41], ["As", 1.28, -1.41, -1.41], ["As", -1.27, -1.41, 1.41], ["In", -2.93, 2.92, -0.01], ["In", 2.94, 2.92, 0.0], ["In", -2.92, -2.95, 0.0], ["In", 2.93, -2.94, -0.01], ["In", 2.94, 0.0, 2.93], ["In", -2.93, 0.0, -2.94], ["In", -2.93, -0.02, 2.95], ["Al", -0.02, 2.94, 2.94], ["Al", 0.03, 2.93, -2.95], ["Al", 0.01, -2.94, 2.94], ["Al", 0.0, -2.94, -2.94], ["In", 2.94, -0.02, -2.96]], "-1": [["As", 1.08, 1.47, 1.49], ["As", 1.11, -1.44, -1.49], ["As", -1.39, -1.36, 1.38], ["As", -1.37, 1.38, -1.39], ["In", 2.75, -2.91, -0.03], ["In", 2.75, 2.92, 0.04], ["In", 2.76, 0.05, 2.95], ["In", 2.78, -0.02, -2.97], ["Al", -0.19, -2.91, 2.94], ["Al", -0.13, 2.93, -2.93], ["In", -3.03, -2.9, 0.02], ["In", -3.04, 2.91, -0.04], ["Al", -0.12, -2.97, -3.0], ["In", -3.04, 0.04, -2.93], ["Al", -0.16, 2.99, 2.99], ["In", -3.05, -0.03, 2.94]]}}}, "notes": {"on all the methods": ["Charges from +3 to −3 were calculated, in a supercell of 48 atoms whose images lie 10.3 Å apart. There, at one mean-value k-point, away from Γ, VASP relaxed 58 defect structures with PBEsol, and then, with r²SCAN+rVV10, the best at each charge that the defect held. A relaxation stops, often at its first step in the second functional, once it is predicted to gain under 4 meV more in the first or 8 meV in the second (16 after its first step), and that gain is counted. One that runs out of steps may have up to 50 meV left. The size correction (after Kumagai and Oba) uses a static permittivity of 13.6. Of the structures in PBEsol, 24 began from random distortions, at charges of +1, 0, −1 and −2. Where PBEsol left other forms near the best there, the lowest few were relaxed in r²SCAN+rVV10 too. That stage found no clearly lower state that is counted.", "Only the nearest neighbours are listed, so longer bonds may be left out.", "Every value leaves out spin–orbit coupling, which in r²SCAN+rVV10 narrows the host's gap by 0.10 eV (14%).", "The host was relaxed with its symmetry kept. On a coarser k-mesh that both codes took, VASP's gap with the supercell's PAW files differs from our DFT code's in HSE06 by −0.013 eV (−1.3%), and in DD-RSH-CAM by −0.074 eV (−6.4%). The conduction-band bottom is set by our DFT code's gap, so depths below it from VASP's cells would change by as much against VASP's own.", "DD-RSH-CAM's share of exact exchange comes from the electronic permittivity in r²SCAN, and wasn't made self-consistent. Fitted to the screening in the random-phase approximation on r²SCAN's bands, its inverse range is 1.17 Å⁻¹.", "The search can still miss a lower structure. In 91 settled defects of a random sample, twelve further random starting structures at each charge that they held lowered the least energy at some Fermi level by over 0.1 eV in 11, in r²SCAN's first supercell. The median of those falls was 0.4 eV (17% of the gap), and the largest 1.9 eV. Counting unstable charges too, 27 of 424 states fell by over 0.1 eV. This record's values include no such further random structures.", "To scale any error here, 0.1 eV is 9.6% of this crystal's gap in HSE06. The tests and other runs of ours that the methods' notes cite mostly used earlier builds of the programs."], "on r²SCAN+rVV10": ["Aligned by the mean electrostatic potential, HSE06's valence-band top lies 0.17 eV below r²SCAN+rVV10's, and its conduction-band bottom 0.13 eV above r²SCAN+rVV10's, whose gap is 0.74 eV with the supercell's settings. Unless it is said below, a deep level stays put while those edges move, so its depth changes by that edge's shift.", "With r²SCAN+rVV10, VASP also relaxed the states that are stable or nearly so in a larger supercell, of 96 atoms whose images lie 14.6 Å apart, and corrected them likewise. That changed their energies by −0.41 eV at +1, −0.15 eV at 0 and −0.08 eV at −1. In that cell they and the perfect crystal were last relaxed with four k-points in place of one, which by itself changed their energies by up to 0.02 eV, except that a state with a trapped or a widely spread carrier kept one, and takes that change from a state without it. One more state was run in that cell, but at a charge of +2, a carrier that was held in the first cell didn't stay localised there by our test, which can be too strict, so its energy is less sure. The results include those changes, while the structures and the relaxation that follows a capture are the first cell's. Any other charge takes the change of the nearest one that was repeated. Counting from the valence-band top, the first cell alone gave (0/−1) at 0.40 eV.", "Where one more hole or electron leaves the structure and the other spins much as they were, the number of such carriers that are taken to move with their band edge grows by at most one, and beyond the stable charges it doesn't fall. ", "No positive state was found to be stable in the gap (though the crossing (+1/0) lies only 0.02 eV inside the valence band).", "At a charge of −1, with two unpaired electrons and 76% of the atoms' spin on one Ni, it has 4 As at 2.35 to 2.39 Å, where In had 4 As at 2.63 Å. At a charge of 0, with three unpaired electrons and 60% of the atoms' spin on one Ni, it has 4 As at 2.36 Å, where In had 4 As at 2.63 Å.", "These energies put the crystal 8 meV per atom above its competing phases of other formulas, which is within the functional's error, so it is taken as level with them, which narrows the chemical potentials' range or fixes them.", "At a charge of 0 the defect can capture an electron from the conduction-band bottom, which frees 0.57 eV. The atoms then move, by 2.6 amu^½ Å in mass-weighted distance, and give 0.19 eV to phonons, so the emission peaks at 0.38 eV. Of that relaxation, 0.04 eV is the correction for the cell's size, mostly for the ions' polarisation beyond it. The motion and its forces are only those within the cell. By the forces that set off that motion, the phonons' mean energy is 20 meV, and so the Huang–Rhys factor is 9.4. That makes the band 0.15 eV wide at half its height in the cold, and 0.24 eV at 300 K. The two states' parabolas cross 0.19 eV up, which is the classical barrier to capture without light. Any error in HSE06's gap passes into these energies. Stiff modes rule the phonons' mean energy, so the Huang–Rhys factor is a lower bound. This isn't the light of a transition within Ni's own d or f shells, which wasn't calculated. In our tests of an earlier version of this method in GaN, emission peaks were 0.15 to 0.9 eV too low, or 4 to 26% of its gap.", "Where Ni has a partly filled d or f shell, its levels are less sure, since r²SCAN misplaces such a shell.", "With the Fermi level at the valence-band top, the formation energy is 2.75 eV at a charge of +3 and 5.52 eV at −3. By these runs those charges are never stable, and in a larger cell the defect may not keep them.", "At a charge of +2 and +1, where it isn't stable, the last carriers may be the band's own, which only so small a cell holds near the defect.", "The chemical potentials rest on energies at 0 K in r²SCAN+rVV10, by our DFT code, of the elements, the host and any competing phases, each relaxed within its symmetry and searched for lower magnetic states in small cells. Those phases were picked from lists of known and predicted crystals by earlier calculations and learned potentials' estimates, so one may have been missed. Unmeasured cells that seem to be only the host with a little of the guest weren't counted."], "on HSE06": ["Our DFT code then relaxed the perfect cell and eight of the defect's structures in HSE06, on the same lattice but without dispersion forces. The perfect cell's atoms hardly moved. The valence-band top and the gap of 1.04 eV are HSE06's by our DFT code for the crystal's own cell, whose atoms were relaxed likewise, but on a k-mesh and with its symmetry kept. That hardly changed the gap.", "At each structure's end our DFT code searched for a lower electronic state, with the net spin free. The atoms were held in that search, so it can miss a state that is lower only once they have moved. For the states that count it found none more than 0.03 eV lower.", "With r²SCAN+rVV10, VASP also relaxed the states that are stable or nearly so in a larger supercell, of 96 atoms whose images lie 14.6 Å apart, and corrected them likewise. That changed their energies by −0.41 eV at +1, −0.15 eV at 0 and −0.08 eV at −1. In that cell they and the perfect crystal were last relaxed with four k-points in place of one, which by itself changed their energies by up to 0.02 eV, except that a state with a trapped or a widely spread carrier kept one, and takes that change from a state without it. One more state was run in that cell, but at a charge of +2, a carrier that was held in the first cell didn't stay localised there by our test, which can be too strict, so its energy is less sure. HSE06 wasn't run in that cell, and its energies at those charges are given the same changes. Any other charge takes the change of the nearest one that was repeated.", "As the Fermi level rises through the gap, the defect's charge goes from 0 to −1. (0/−1) lies 0.06 eV above the valence-band top and 0.97 eV below the conduction-band bottom. No positive state was found to be stable in the gap (though the crossing (+1/0) lies only 0.07 eV inside the valence band).", "Counting from the valence-band top, the study from r²SCAN+rVV10's energies, in the same gap, has (0/−1) at 0.46 eV.", "At a charge of −1, with two unpaired electrons and 76% of the atoms' spin on one Ni, it has 4 As at 2.42 to 2.46 Å, where In had 4 As at 2.63 Å. At a charge of 0, with three unpaired electrons and 51% of the atoms' spin on one Ni, it has 4 As at 2.39 Å, where In had 4 As at 2.63 Å.", "The defect's own relaxation in HSE06 gained 0.01 eV at +3, 0.04 eV at +2, 0.05 eV at +1, 0.03 eV at 0, 0.09 eV at −1, 0.09 eV at −2 and 0.01 eV at −3.", "Where Ni has a partly filled d or f shell, its levels are less sure, since its starting structures and spins come from semilocal functionals, and a hybrid too can misplace such a shell."], "on DD-RSH-CAM": ["Our DFT code then relaxed the perfect cell and nine of the defect's structures in DD-RSH-CAM, on the same lattice but without dispersion forces. The perfect cell's atoms hardly moved. The valence-band top and the gap of 1.15 eV are DD-RSH-CAM's by our DFT code for the crystal's own cell, whose atoms were relaxed likewise, but on a k-mesh and with its symmetry kept. That hardly changed the gap. DD-RSH-CAM's share of exact exchange falls from 100% at short range to 9% at long range, which is the inverse of the crystal's electronic permittivity, and is half way between at 0.4 Å.", "At each structure's end our DFT code searched for a lower electronic state, with the net spin free. The atoms were held in that search, so it can miss a state that is lower only once they have moved. At a charge of +3 it found a state 1.87 eV lower, with a net moment of 0.0 μB, which isn't counted, since a carrier is in a band or a wide orbital there, which gains too much by exchange with itself in so small a cell. At a charge of −3 it found a state 0.99 eV lower, with a net moment of 0.0 μB, which isn't counted, since a carrier is in a band or a wide orbital there, which gains too much by exchange with itself in so small a cell.", "At a charge of 0 the defect was also relaxed from the structure and spin that it has in HSE06, which gave no clearly lower state that it holds tightly.", "With r²SCAN+rVV10, VASP also relaxed the states that are stable or nearly so in a larger supercell, of 96 atoms whose images lie 14.6 Å apart, and corrected them likewise. That changed their energies by −0.41 eV at +1, −0.15 eV at 0 and −0.08 eV at −1. In that cell they and the perfect crystal were last relaxed with four k-points in place of one, which by itself changed their energies by up to 0.02 eV, except that a state with a trapped or a widely spread carrier kept one, and takes that change from a state without it. One more state was run in that cell, but at a charge of +2, a carrier that was held in the first cell didn't stay localised there by our test, which can be too strict, so its energy is less sure. DD-RSH-CAM wasn't run in that cell, and its energies at those charges are given the same changes. Any other charge takes the change of the nearest one that was repeated.", "As the Fermi level rises through the gap, the defect's charge goes from 0 to −1. (0/−1) isn't settled: at a charge of 0, a further hole may well be held like the one before it, but this method can't show by how much. It isn't known whether the defect can turn positive.", "Counting from the valence-band top, the study from r²SCAN+rVV10's energies, in HSE06's gap of 1.0 eV, has (0/−1) at 0.46 eV. That puts (0/−1) 0.57 eV below HSE06's conduction-band bottom.", "At a charge of −1, with two unpaired electrons and 93% of the atoms' spin on one Ni, it has 4 As at 2.48 to 2.51 Å, where In had 4 As at 2.63 Å.", "In DD-RSH-CAM some of the charge is in a band at a charge of +2, so that state is left out.", "The defect's own relaxation in DD-RSH-CAM gained 0.27 eV at +3, 0.52 eV at +1, 0.39 eV at 0, 0.31 eV at −1, 0.19 eV at −2 and 0.01 eV at −3.", "Where Ni has a partly filled d or f shell, its levels are less sure, since its starting structures and spins come from semilocal functionals, and a hybrid too can misplace such a shell.", "These further numbers aren't settled. By DD-RSH-CAM's own states, at +3, +2, +1, 0, −1, −2 and −3, (0/−1) lies 0.04 eV inside the valence band. The energy of so spread a hole depends on the cell. At its one k-point, the perfect crystal's highest filled level lies 0.50 eV below the valence-band top, and the hole gains up to 0.16 eV by exchange with itself."]}, "run_times": ["HSE06 single point, with a search for lower states, in our DFT code (48 atoms): 199 s on 8 vCPUs (AMD EPYC).", "HSE06 relaxation, with a search for lower states, in our DFT code, 9 runs (48 atoms): 180 to 2,122 s each on 8 vCPUs (AMD EPYC, Intel Xeon).", "HSE06 band edges of the host in our DFT code, 2 runs (8 atoms): 14 to 26 s each on 16 vCPUs (AMD EPYC, Intel Xeon).", "HSE06 relaxation of the host's own cell in our DFT code (8 atoms): 22 s on 8 vCPUs (Intel Xeon).", "DD-RSH-CAM single point, with a search for lower states, in our DFT code (48 atoms): 219 s on 8 vCPUs (AMD EPYC).", "DD-RSH-CAM relaxation, with a search for lower states, in our DFT code, 10 runs (48 atoms): 167 to 5,672 s each on 8 vCPUs (AMD EPYC, Intel Xeon).", "DD-RSH-CAM band edges of the host in our DFT code, 2 runs (8 atoms): 13 to 25 s each on 16 vCPUs (AMD EPYC, Intel Xeon).", "DD-RSH-CAM relaxation of the host's own cell in our DFT code (8 atoms): 57 s on 8 vCPUs (Intel Xeon).", "HSE06 single point of a reference in our DFT code, 2 runs (1 atoms): 24 to 94 s each on 8 vCPUs (AMD EPYC).", "r²SCAN+rVV10 single point, with a search for lower states, in our DFT code, 3 runs (48 atoms): 69 to 95 s each on 8 vCPUs (AMD EPYC, Intel Xeon).", "r²SCAN+rVV10 single point of a reference in our DFT code, 2 runs (1 atoms): 4 to 5 s each on 8 vCPUs (AMD EPYC)."]}